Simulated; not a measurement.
{"material": "amorphous Fe₅₁B₂₆Co₂₃", "nominal_atomic_percent": {"B": 26.0, "Co": 23.0, "Fe": 51.0}, "how_its_cells_were_made": "The learned potential PET-OMat-S 1.0 cooled 4 melts of about 100 atoms (starting temperature 2500 to 2700 K) at 68 to 75 K/ps, with its pressure corrected to DFT's, to 45% of their starting temperature, and then to 300 K in a few ps. VASP, in r²SCAN at one k-point, with collinear spin from a ferromagnetic start, then relaxed each glass's atoms and volume at 0 K. So fast a quench leaves more disorder than a real glass has, and the composition may really crystallise or unmix.", "cell": "Number 1 of 4. One cell's values scatter about the glass's.", "atoms_in_the_cell": {"B": 25, "Co": 23, "Fe": 50}, "structure": {"method": "A learned potential's quench, relaxed in r²SCAN by VASP.", "cubic_cell_side_angstrom": 9.911, "positions_angstrom": {"B": [[3.6, 7.9, 7.2], [6.02, 7.5, 4.18], [7.73, 7.07, 6.38], [9.17, 1.76, 9.43], [5.16, 5.45, 9.28], [9.77, 2.02, 1.21], [9.73, 6.41, 8.68], [3.73, 3.14, 2.21], [6.68, 3.19, 1.34], [3.72, 9.77, 3.61], [2.46, 2.98, 3.35], [4.34, 0.37, 0.27], [9.79, 9.35, 4.1], [6.45, 9.1, 7.83], [8.23, 1.97, 6.38], [7.97, 8.27, 0.54], [5.66, 0.06, 6.25], [3.15, 2.79, 5.19], [1.24, 9.2, 1.41], [9.46, 4.57, 8.8], [7.26, 6.66, 3.19], [5.18, 1.42, 9.0], [0.37, 7.68, 4.49], [0.51, 5.1, 1.81], [3.21, 6.86, 2.58]], "Co": [[8.32, 9.74, 8.77], [1.83, 1.72, 6.55], [8.19, 7.84, 4.59], [5.21, 3.43, 8.46], [9.55, 1.56, 4.88], [0.85, 9.48, 5.79], [9.15, 3.74, 0.66], [4.85, 2.22, 0.88], [2.58, 4.87, 2.06], [1.18, 5.21, 9.88], [3.24, 4.08, 9.59], [3.04, 1.64, 9.03], [9.69, 7.75, 7.12], [6.17, 0.95, 2.3], [5.65, 9.49, 4.32], [0.88, 0.69, 0.01], [3.95, 7.78, 4.18], [9.69, 3.41, 6.78], [0.42, 0.75, 2.57], [6.61, 1.22, 7.59], [4.19, 6.07, 5.59], [1.73, 2.82, 1.22], [7.14, 3.51, 7.01]], "Fe": [[9.72, 1.04, 7.49], [7.22, 4.64, 9.45], [8.85, 6.28, 0.77], [1.45, 7.1, 1.48], [0.3, 3.42, 3.05], [1.92, 9.51, 7.83], [6.36, 6.75, 0.7], [6.86, 8.45, 2.31], [1.95, 7.17, 8.64], [9.69, 5.86, 5.45], [4.47, 9.66, 8.0], [7.96, 0.22, 3.66], [1.9, 8.68, 3.38], [6.08, 5.68, 7.38], [5.22, 3.77, 5.76], [8.42, 0.31, 1.14], [3.49, 9.54, 5.74], [8.43, 5.42, 7.35], [8.28, 3.71, 4.8], [2.95, 0.84, 1.85], [7.94, 9.58, 6.23], [9.36, 8.28, 2.34], [3.69, 5.81, 7.81], [4.47, 8.62, 1.87], [4.95, 7.56, 8.8], [7.48, 4.88, 2.24], [7.17, 2.04, 9.75], [1.11, 5.27, 7.39], [6.82, 5.65, 5.01], [6.64, 1.74, 5.02], [5.2, 6.16, 2.82], [5.93, 3.42, 3.3], [5.77, 7.88, 6.29], [2.84, 8.92, 0.08], [3.63, 6.43, 0.55], [0.99, 2.95, 8.78], [1.38, 3.88, 5.1], [0.09, 8.31, 9.67], [5.12, 4.51, 1.18], [4.33, 1.8, 3.87], [2.9, 3.69, 7.14], [3.83, 4.47, 3.97], [1.97, 1.16, 4.28], [9.28, 6.0, 3.2], [4.36, 1.76, 6.76], [8.12, 2.34, 2.6], [2.01, 7.33, 6.02], [7.63, 7.45, 8.5], [1.81, 6.12, 3.99], [6.22, 9.46, 9.9]]}}, "density": {"method": "The volume that VASP's r²SCAN gave after the learned potential's quench.", "known_error": "Against 31 measured amorphous metals it was 3% high on average, and its root-mean-square error in a change was 9%.", "g_per_cm3": 7.54}}